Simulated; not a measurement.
{"formula": "CrRu5Ga4", "space_group": "P4/mmm", "property": "magnetic ground state among collinear orders", "method": {"name": "r²SCAN", "program": "dft", "known_error": "On metals of V to Ni other than oxides and halides in our tests, it told rightly whether a magnet has a net moment or is an antiferromagnet in 82 of 96, made strong magnets' net moments 14% too large on average, and gave moments to 13 of 22 that have no magnetic order. Its competing phases and elements may have used any of our builds. Put on one zero, their energies agreed within 0.13 meV per atom in nine of ten, but about one magnetic run in fifty ended in another state."}, "notes": ["The moments are spins alone, and a site's is that within a sphere whose radius is about 0.4 of its atom's shortest bond.", "A label such as Ru2 counts that element's sites, in the structure's order.", "r²SCAN puts the magnetic metals Cr, Fe and Co too low in energy beside many of their compounds, so one that has been made can seem unstable, most of all where that element is among its competing phases.", "Plain r²SCAN's moments in the antiferromagnetic metals that we tested were about right where the measured ones are large, but 1 to 2 μB too high where those are about 2 μB or less. Plain r²SCAN also gives moments, small or large, to many metals that have no magnetic order."], "caution": "Some of these results are doubtful; see the notes after them.", "values": {"magnetic_order": "antiferromagnetic", "kind_of_order_is_decided_in_this_method": true, "net_moment_μB_per_formula_unit": 0.0, "site_moments_μB": {"Cr": [2.05, -2.05], "Ru2": [0.29, -0.29], "Ru3": [0.11, -0.11]}, "list_of_orders": [{"order": "parallel spins", "energy_meV_per_magnetic_atom": 0}, {"order": "the ground state's order (spins opposed in none of the Cr–Cr pairs at 2.99 Å, none at 4.22 Å and all at 15.01 Å)", "energy_meV_per_magnetic_atom": 1.8}, {"order": "spins opposed in half of the Cr–Cr pairs at 2.99 Å, all at 4.22 Å and all at 15.01 Å", "energy_meV_per_magnetic_atom": 27}, {"order": "spins opposed in half of the Cr–Cr pairs at 2.99 Å, all at 4.22 Å and none at 15.01 Å", "energy_meV_per_magnetic_atom": 31}, {"order": "spins opposed in all of the Cr–Cr pairs at 2.99 Å, none at 4.22 Å and all at 15.01 Å", "energy_meV_per_magnetic_atom": 67}]}, "structure": {"cell": {"a": 2.985, "c": 15.029}, "sites": [["Cr", "1a", 0, 0, 0], ["Ru", "1d", 0.5, 0.5, 0.5], ["Ru", "2h", 0.5, 0.5, 0.0984], ["Ru", "2h", 0.5, 0.5, 0.2982], ["Ga", "2g", 0, 0, 0.2004], ["Ga", "2g", 0, 0, 0.3997]], "relaxed_in": "r²SCAN", "starting_structure": "a calculated one from the Alexandria database"}, "ground_state": {"method": "r²SCAN", "program": "dft", "energy_above_hull_meV_per_atom": 23}, "notes_on_the_results": {"notes": ["By their coarse meshes of k-points, the list's energies can be several meV off.", "Spins are parallel out to 14.92 Å, and opposed in all of the Cr–Cr pairs at 15.03 Å and in none at 15.22 Å. The spins form alternating (001) layers, 15.0 Å apart.", "This is the lowest state found from 14 collinear starts. The list's distances and energies, per Cr, are from rougher runs with fewer k-points, on the structure relaxed from parallel spins. With the two compared states relaxed and with the full k-points, this state lies 4.5 meV per Cr below parallel spins. The list leaves out further states, from +32 up."]}}